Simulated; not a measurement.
{"formula": "CuRhO2", "space_group": "R-3m", "property": "point defect", "of": {"defect": "Rh on Cu's site"}, "method": {"name": "DD-RSH-CAM supercell at one k-point, with the atoms held where r²SCAN left them after a search in PBEsol, and corrected for its size", "program": "VASP 6.6.1, with our DFT code for the band gap and the permittivities, and pydefect 0.10.1 for the correction"}, "notes": ["Charges from +4 to −2 were calculated, in a supercell of 72 atoms whose images lie 9.6 Å apart. There, at one mean-value k-point, away from Γ, VASP relaxed 20 defect structures with PBEsol, and then, with r²SCAN, the best at each charge that the defect held. A relaxation stops, often at its first step in the second functional, once it is predicted to gain under 4 meV more in the first or 8 meV in the second, and that gain is counted. One that runs out of steps may have up to 50 meV left. The size correction (after Kumagai and Oba) uses a static permittivity of 9.2 to 12.3 by axis.", "The remaining notes are on the crystal's structure and ground state.", "r²SCAN puts Cu's and Ag's filled d levels too high, so such a compound's gap is typically 0.8 to 1.5 eV too narrow, and can close."], "caution": "Some of these results are doubtful; see the notes after them.", "values": {"stable_charges": null, "transition_levels": null}, "structure": {"cell": {"a": 3.085, "c": 17.024}, "sites": [["Cu", "3a", 0, 0, 0], ["Rh", "3b", 0, 0, 0.5], ["O", "6c", 0, 0, 0.1072]], "relaxed_in": "r²SCAN", "starting_structure": "a measured one from the Crystallography Open Database"}, "ground_state": {"method": "r²SCAN", "program": "our DFT code", "energy_above_hull_meV_per_atom": 0, "magnetic_order": "none"}, "notes_on_the_results": {"notes": ["VASP then ran DD-RSH-CAM on four of the defect's structures and on the perfect cell, with the atoms held. Those are the states that were stable in r²SCAN or might become so, with any other spin that lay lowest in PBEsol but that neither of the two could hold, and the hybrid hasn't tested any other charge. The valence-band top is the perfect cell's highest level, moved by r²SCAN's step from its k-point to the true top, and the gap of 2.6 eV is DD-RSH-CAM's by our DFT code. DD-RSH-CAM's share of exact exchange falls from 100% at short range to 10% at long range, which is the inverse of the crystal's electronic permittivity, and is half way between at 0.3 Å. Where a band edge is made of d levels whose shell isn't full, DD-RSH-CAM's gap can be far too wide: by 1 to 3 eV in the monoxides from MnO to NiO (Liu et al., 2020, J. Phys.: Condens. Matter 32, 015502). In our tests it is 0.7 eV too wide in TiO₂, whose shell is empty, and in LiCoO₂, whose cobalt has no moment, it is 6.5 eV where HSE06 gives 4.2. In our tests DD-RSH-CAM gives Cu₂O its measured gap, but makes those of CuCl, CuBr and CuI 0.5 to 0.8 eV too wide.", "Its levels in DD-RSH-CAM aren't settled, since not every run finished soundly.", "Counting from the valence-band top, the study from r²SCAN's energies, in HSE06's gap of 2.3 eV, has (+1/0) at 0.75 eV; (0/−1) at 1.51 eV; (−1/−2) at 1.99 eV. That puts (+1/0) 1.50 eV, (0/−1) 0.74 eV and (−1/−2) 0.27 eV below HSE06's conduction-band bottom. Not all of that study's levels are settled.", "These further numbers aren't settled. By DD-RSH-CAM's own states, at 0, −1 and −2, (0/−1) lies 0.90 eV below the conduction-band bottom, and (−1/−2) lies 0.05 eV below the conduction-band bottom."], "on_the_method": {"known_error": "This sort of defect wasn't checked systematically, but donors' levels deeper than 0.1 eV were 0.4 eV from measured ones on average, and anion vacancies' 0.2 eV."}}, "run_times": {"this_property": ["Our DFT code, r²SCAN DFPT permittivity and Born charges with their ground state (4 atoms, 500 k-points, further k-points of its own for the field's response): 18 s on 4 vCPUs (AMD EPYC).", "Our DFT code, RPA@r²SCAN dielectric matrix at one q-point with its ground state (4 atoms, 16 k-points, 420 empty bands, 150 eV screening cutoff): 4 s on 4 vCPUs (AMD EPYC).", "Our DFT code, DD-RSH-CAM single point (4 atoms, 432 k-points): 26 s on 16 vCPUs (AMD EPYC).", "Our DFT code, DD-RSH-CAM's screened stand-in single point with band energies (4 atoms, 432 k-points, bands at 4 k-points): 42 s on 16 vCPUs (AMD EPYC).", "Our DFT code, r²SCAN single point (4 atoms, 256 k-points): 4 s on 4 vCPUs (AMD EPYC).", "Our DFT code, HSE06 single point with band energies (4 atoms, 432 k-points, bands at 4 k-points): 44 s on 16 vCPUs (AMD EPYC).", "Our DFT code, r²SCAN single point with band energies (4 atoms, 400 k-points, bands at 4 k-points): 6 s on 4 vCPUs (AMD EPYC).", "Our DFT code, r²SCAN DFPT Γ-point phonons, permittivity and Born charges with their ground state (4 atoms, 500 k-points, further k-points of its own for the field's response): 29 s on 4 vCPUs (Intel Xeon Platinum 8488C).", "pydefect, finite-size charge corrections, 22 runs: 2 to 3 s each on 4 vCPUs (AMD EPYC), summing to 48 s.", "Its runs, timed or not, include those on the perfect crystal, and the semilocal search for the defect's structures."]}}